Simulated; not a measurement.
{"formula": "Ho3Ag4Sn4", "space_group": "Immm", "property": "Mössbauer parameters", "of": {"nucleus": "119Sn"}, "method": {"name": "r²SCAN", "program": "our DFT code", "known_error": "In our tests its isomer shifts missed 27 measured ones by 0.12 mm/s on average, and its splittings were typically a quarter off, and too large for tin(II)."}, "notes": ["The parameters are for atoms at rest. Velocities are for the γ ray of 23.87 keV. The splitting has the sign of eQVzz, for the excited level's tabulated quadrupole moment Q of −132 mb (Stone, IAEA, INDC(NDS)-0833, 2021). A site's number counts its element's sites in the structure's order.", "The isomer shift is against CaSnO₃ or SnO₂, from the density at the nucleus by a straight line that is fitted to the measured shifts of 27 sites. How well it ranks similar crystals hasn't been tested. Any hyperfine field from the 4f moments of Ho is left out.", "Spin–orbit coupling is left out, which can move the gradients at and beside Sn. In our tests it moved some heavy elements' by next to nothing, and Bi's in Bi₂Se₃ by over half.", "The remaining notes are on the crystal's structure and ground state.", "Ho is calculated as trivalent, with its 4f electrons held in the core, so their moment and levels are left out. Its PAW file is pslibrary's, regenerated with an added f projector that was set by agreement with VASP.", "r²SCAN puts grey tin, the reference for Sn, about 0.1 eV per atom too far below white tin, the metal (against the real difference in Mehl et al., arXiv:2010.07168). So a metal's formation energy can be about 0.1 eV too high for each Sn atom, as our fit to measured intermetallics also finds, with a wide scatter. That changes its energy above the hull only where elemental Sn is a competing phase.", "The ground state's values with spin–orbit coupling are our DFT code's without it, plus the changes that VASP finds in r²SCAN, since our DFT code can't add it with our PAW files that hold 4f electrons in the core."], "structure": {"cell": {"a": 4.536, "b": 7.322, "c": 15.165}, "sites": [["Ho", "2a", 0, 0, 0], ["Ho", "4j", 0.5, 0, 0.3715], ["Ag", "8l", 0, 0.3013, 0.3281], ["Sn", "4h", 0, 0.1958, 0.5], ["Sn", "4i", 0, 0, 0.2142]], "relaxed_in": "r²SCAN", "starting_structure": "a calculated one from the Materials Project"}, "values": {"sites": {"Sn1": {"isomer_shift_mm_per_s": 1.74, "quadrupole_splitting_mm_per_s": -0.95, "Vzz_1e21_V_per_m2": 11.2, "asymmetry": 0.43, "Vzz_axis": "along b (towards a neighbouring Sn)"}, "Sn2": {"isomer_shift_mm_per_s": 1.66, "quadrupole_splitting_mm_per_s": -1.01, "Vzz_1e21_V_per_m2": 11.5, "asymmetry": 0.61, "Vzz_axis": "along b"}}, "mean_isomer_shift_mm_per_s": 1.7}, "ground_state": {"method": "r²SCAN", "program": "our DFT code", "energy_above_hull_meV_per_atom": 17, "magnetic_order_without_4f_moments": "none"}, "notes_on_the_results": {"notes": ["By Löwdin's projections, Sn1's valence shell holds 1.38 s and 3.24 p electrons, of which the p orbital along the axis of Vzz holds 0.93 electrons, and the two across it 1.15 each on average; Sn2's valence shell holds 1.45 s and 3.45 p electrons, of which the p orbital along the axis of Vzz holds 1.07 electrons, and the two across it 1.19 each on average. These counts move charge from anions to cations, so they compare only between sites with like neighbours, and to about 0.03 electron. In our tests such counts followed large changes of a gradient, but not always those of about 10%. In a few test crystals an s electron was worth about +3.6 mm/s of shift, and a p electron −0.4."]}, "run_times": {"this_property": ["Our DFT code, r²SCAN single point with electric field gradients, 2 runs (11 atoms): 11 s (432 k-points) and 23 s (960 k-points) on 16 vCPUs (AMD EPYC).", "Our DFT code, r²SCAN single point (11 atoms, 432 k-points): 17 s on 16 vCPUs (AMD EPYC).", "Together these used 14 vCPU-minutes."]}}